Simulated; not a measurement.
{"material": "amorphous SiO₂/largely crystalline HfO₂ with an oxide layer of 50% Ta and 50% V", "family": "dipole layers between amorphous silica and largely crystalline hafnia", "design": {"dopant": "Ta", "codopant": "V", "share": 50}, "added_cations_1e14_per_cm2": {"Ta": 3.63, "V": 3.63}, "method": "Learned potentials made this structure. NEP89 quenched the two films, and PET-MAD relaxed them, and then, with every mass set to 25 u, melted the middle of the stack at 5000 K, held it at 3200 K for 4.5 ps, cooled it to 1400 K in 9 ps and then to 100 K, and relaxed it. r²SCAN at 500 eV (PAW, Γ point, dipole correction) then relaxed it for up to 12 steps, towards 0.12 eV/Å. Atoms tagged 0 stayed where the potentials put them, and those tagged 2 moved as one body. The undoped stacks' and crystalline oxides' values were calculated beforehand in the DFT code, with the same PAW files. A threshold shift is the vacuum step of a blank, which is the same stack with a layer of HfO₂, less this stack's.", "check_against_measurements": "This method missed its check: for six elements, differences between mean shifts were 0.32 V off, where 0.25 was allowed and predicting no change gives 0.44. That supports a large change's direction, and not its size. The other quantities are unchecked. No measured shift was compared for V.", "limits": "There is no silicon channel, gate metal or fixed charge, and the layer was put at the interface by hand. The potentials have no explicit long-range electrostatics. PET-MAD's energies favour large dipoles more than r²SCAN's do, so it probably exaggerates differences between layers. The slab's free faces can set its gap. The melt's height is fixed by an assumed volume for each oxide, which the added thickness mostly repeats.", "note": "This is one small glass. Its step scatters from glass to glass by 0.6 to 1.2 V, depending on the layer, so only the mean of many is a prediction. A state's shares are as the DFT code divides it among the atoms, and another division would give other shares.", "zero_of_the_shifts": "The blank only adds HfO₂ to HfO₂, which should shift nothing, yet its vacuum step lies 0.26 ± 0.05 V from that of the stack with no layer, for an unknown cause. So the zero of these shifts is unsure by about that much, and those from the blank were mostly more negative than the measured ones.", "threshold_shift_of_all_cells_V": {"mean": -0.324, "standard_error": 0.056, "cells": 124, "mean_from_the_stack_with_no_layer": -0.07}, "left_out_of_the_mean_because": "the gap was under 0.2 eV", "r2SCAN": {"vacuum_step_hafnia_less_silica_eV": -2.932, "slab_gap_eV": 0.035, "highest_filled_state_shares": {"O": 0.93, "Si": 0.05, "Hf": 0.0, "V": 0.02, "Ta": 0.0}, "lowest_empty_state_shares": {"O": 0.24, "Si": 0.0, "Hf": 0.02, "V": 0.7, "Ta": 0.03}, "threshold_shift_V": 1.905, "largest_force_left_eV_per_angstrom": 0.111, "dopants": {"Ta": {"effective_coordination_number": 5.21, "oxygen_bond_angstrom": 1.95, "share_of_its_oxygens_on_Si": 0.1, "share_of_its_oxygens_on_Hf": 0.55}, "V": {"effective_coordination_number": 3.94, "oxygen_bond_angstrom": 1.738, "share_of_its_oxygens_on_Si": 0.0, "share_of_its_oxygens_on_Hf": 0.5}}, "Si_O_Si_bridges": 46, "oxygens_on_one_Si": 4, "O_O_bonds": 0}, "structure_from_the_learned_potentials": {"cell_angstrom": [10.5, 10.5, 30.0], "elements": "O Si O Si O O O O O O Si O Si O O O O Si O Si O O O Si O O Si O O O O Si Si Si O O Si O Si O O O O O O O Si Si Si O Si O Si Si O Si O O O O Si O Si Si O O O O O O Si O O Hf O O O O O O O Hf O O Hf O O Hf Hf Hf Hf O O O O O Hf O O O O O Hf O Hf Hf Hf O Hf O Hf Hf O O O Hf O Hf Hf O O O O Hf O O O O O O Hf O O Hf O O Hf O O Hf Hf O O O O O O O O O O V O V O O Ta O V O O O O O Ta Ta V O Ta O O O", "tags": "1000110001011011010110111001100111110001110011100010011110000100000001001121121222111222111222112121122121211221121121122122122221122211211222111111111111111111111111111111", "positions_angstrom": [[1.112, 3.339, 10.241], [8.499, 0.38, 6.498], [6.005, 5.307, 8.09], [9.253, 5.872, 7.033], [6.885, 1.989, 12.126], [6.926, 3.701, 10.025], [2.183, 1.842, 8.278], [8.112, 10.235, 7.941], [0.698, 2.908, 6.358], [6.071, 9.088, 9.402], [9.8, 2.844, 7.205], [9.56, 6.008, 10.754], [0.994, 1.954, 9.376], [5.594, 0.103, 7.471], [2.886, 3.754, 12.125], [9.172, 0.781, 11.711], [1.512, 9.627, 7.947], [6.454, 8.534, 10.872], [10.091, 1.973, 8.542], [9.005, 7.307, 9.915], [4.35, 4.019, 9.818], [7.318, 10.379, 5.486], [7.024, 0.935, 9.84], [4.082, 4.533, 11.336], [7.062, 9.736, 11.813], [7.854, 5.862, 6.2], [1.434, 7.113, 6.184], [0.951, 10.238, 12.911], [2.927, 8.281, 9.878], [1.994, 0.681, 5.918], [9.397, 4.352, 7.571], [1.598, 8.874, 13.431], [0.283, 0.798, 11.897], [1.29, 3.538, 11.85], [0.281, 7.948, 13.66], [5.067, 8.085, 11.558], [5.011, 2.874, 6.283], [5.503, 6.865, 5.982], [4.252, 7.87, 5.99], [7.46, 7.317, 10.578], [2.6, 8.159, 12.424], [0.997, 0.739, 10.439], [9.069, 6.907, 8.296], [4.816, 9.271, 5.274], [9.753, 8.654, 10.238], [3.563, 6.05, 11.228], [6.88, 3.551, 11.65], [2.5, 8.381, 8.339], [2.096, 2.129, 6.674], [8.59, 2.023, 6.475], [3.546, 7.657, 11.231], [5.71, 4.23, 5.702], [5.738, 3.947, 8.966], [9.403, 5.316, 12.183], [7.641, 7.796, 15.574], [7.582, 0.714, 11.365], [0.413, 4.762, 12.446], [1.685, 7.072, 7.803], [0.053, 6.23, 6.065], [9.991, 10.393, 6.192], [1.025, 9.971, 6.417], [5.498, 4.302, 12.138], [6.66, 10.376, 8.653], [6.28, 5.552, 6.489], [3.852, 8.416, 7.457], [5.303, 1.534, 5.401], [3.381, 3.003, 6.249], [5.571, 2.79, 7.827], [1.128, 8.597, 5.589], [0.729, 2.212, 12.584], [5.718, 0.02, 5.848], [2.946, 6.941, 5.498], [2.007, 2.178, 18.637], [8.294, 9.303, 19.386], [6.42, 9.22, 22.906], [1.128, 5.281, 21.094], [2.184, 3.319, 15.58], [6.418, 3.974, 22.907], [3.231, 1.078, 16.101], [8.171, 3.647, 24.718], [8.17, 8.899, 24.719], [4.668, 5.088, 23.2], [9.785, 9.376, 15.635], [1.089, 0.035, 20.972], [9.982, 1.303, 20.619], [9.919, 9.222, 22.902], [1.177, 1.205, 24.665], [8.169, 10.336, 23.192], [8.182, 4.344, 19.063], [2.841, 1.302, 20.579], [6.444, 9.454, 16.65], [9.922, 1.247, 22.711], [4.671, 1.205, 24.665], [2.916, 3.975, 22.908], [5.474, 10.274, 18.26], [6.658, 3.158, 19.239], [4.671, 10.335, 23.193], [2.169, 7.892, 17.902], [1.167, 3.645, 24.726], [8.068, 5.086, 17.209], [4.977, 8.039, 16.564], [6.42, 6.498, 22.716], [2.919, 7.751, 24.297], [8.062, 5.355, 20.866], [2.919, 2.498, 24.292], [3.05, 7.658, 16.22], [9.92, 2.501, 24.293], [5.34, 5.55, 15.717], [1.219, 9.228, 19.085], [1.165, 8.898, 24.72], [1.169, 5.086, 23.2], [10.013, 6.777, 20.585], [2.732, 4.95, 19.211], [2.922, 1.252, 22.705], [7.221, 8.057, 18.095], [2.9, 6.464, 20.604], [4.665, 3.645, 24.721], [6.412, 6.908, 20.623], [6.711, 6.432, 16.945], [9.922, 3.97, 22.906], [8.162, 1.208, 24.663], [4.744, 5.441, 21.031], [1.176, 6.458, 24.669], [1.168, 10.338, 23.192], [3.864, 0.631, 13.406], [2.924, 6.501, 22.713], [2.918, 9.226, 22.91], [9.919, 6.497, 22.716], [8.171, 6.457, 24.671], [8.285, 7.803, 20.835], [4.921, 4.036, 19.364], [6.418, 1.248, 22.707], [4.671, 8.895, 24.719], [6.42, 7.749, 24.297], [5.848, 0.199, 15.229], [6.156, 5.79, 18.895], [9.92, 7.754, 24.295], [4.34, 3.645, 17.438], [6.34, 8.971, 20.264], [6.417, 2.5, 24.29], [8.171, 5.087, 23.198], [4.67, 6.455, 24.675], [4.786, 2.906, 14.634], [4.109, 2.733, 20.494], [10.329, 4.112, 14.955], [0.015, 6.453, 16.021], [10.246, 1.594, 16.182], [2.352, 8.883, 14.884], [1.368, 7.799, 20.605], [10.155, 5.368, 19.15], [8.25, 4.185, 12.21], [0.819, 4.772, 15.956], [1.194, 2.666, 20.897], [4.793, 9.584, 19.685], [0.69, 3.824, 17.437], [4.578, 0.114, 21.059], [9.444, 7.426, 14.842], [2.62, 5.719, 15.683], [9.861, 0.054, 16.825], [4.285, 7.824, 20.013], [8.396, 0.128, 20.966], [8.143, 10.4, 17.397], [3.03, 10.174, 19.259], [9.933, 8.142, 19.009], [4.043, 4.224, 15.746], [1.02, 3.989, 19.493], [4.456, 1.144, 14.764], [8.928, 6.237, 13.497], [1.655, 1.846, 16.809], [9.627, 2.939, 19.477], [10.018, 0.114, 18.908], [1.166, 10.411, 17.212]]}, "structure_after_r2SCAN": {"cell_angstrom": [10.5, 10.5, 30.0], "elements": "O Si O Si O O O O O O Si O Si O O O O Si O Si O O O Si O O Si O O O O Si Si Si O O Si O Si O O O O O O O Si Si Si O Si O Si Si O Si O O O O Si O Si Si O O O O O O Si O O Hf O O O O O O O Hf O O Hf O O Hf Hf Hf Hf O O O O O Hf O O O O O Hf O Hf Hf Hf O Hf O Hf Hf O O O Hf O Hf Hf O O O O Hf O O O O O O Hf O O Hf O O Hf O O Hf Hf O O O O O O O O O O V O V O O Ta O V O O O O O Ta Ta V O Ta O O O", "tags": "1000110001011011010110111001100111110001110011100010011110000100000001001121121222111222111222112121122121211221121121122122122221122211211222111111111111111111111111111111", "positions_angstrom": [[1.135, 3.302, 10.241], [8.499, 0.38, 6.498], [6.005, 5.307, 8.09], [9.253, 5.872, 7.033], [6.798, 1.916, 12.135], [6.908, 3.667, 10.032], [2.183, 1.842, 8.278], [8.112, 10.235, 7.941], [0.698, 2.908, 6.358], [6.098, 9.071, 9.396], [9.8, 2.844, 7.205], [9.497, 5.862, 10.672], [0.991, 1.927, 9.362], [5.594, 0.103, 7.471], [2.889, 3.74, 12.154], [9.137, 0.805, 11.693], [1.512, 9.627, 7.947], [6.456, 8.502, 10.86], [10.091, 1.973, 8.542], [8.999, 7.244, 9.918], [4.35, 4.016, 9.826], [7.318, 10.379, 5.486], [7.002, 0.926, 9.846], [4.087, 4.513, 11.343], [7.065, 9.698, 11.811], [7.854, 5.862, 6.2], [1.434, 7.113, 6.184], [0.821, 10.153, 12.89], [2.938, 8.26, 9.873], [1.994, 0.681, 5.918], [9.397, 4.352, 7.571], [1.474, 8.772, 13.347], [0.245, 0.756, 11.862], [1.3, 3.483, 11.842], [0.187, 7.794, 13.532], [5.058, 8.086, 11.559], [5.011, 2.874, 6.283], [5.503, 6.865, 5.982], [4.252, 7.87, 5.99], [7.451, 7.271, 10.59], [2.56, 8.116, 12.394], [0.976, 0.702, 10.418], [9.069, 6.907, 8.296], [4.816, 9.271, 5.274], [9.757, 8.554, 10.332], [3.582, 6.031, 11.266], [6.852, 3.469, 11.646], [2.5, 8.381, 8.339], [2.096, 2.129, 6.674], [8.59, 2.023, 6.475], [3.546, 7.638, 11.221], [5.71, 4.23, 5.702], [5.738, 3.947, 8.966], [9.371, 5.18, 12.097], [7.492, 7.553, 15.449], [7.552, 0.682, 11.359], [0.4, 4.7, 12.429], [1.685, 7.072, 7.803], [0.053, 6.23, 6.065], [9.991, 10.393, 6.192], [1.025, 9.971, 6.417], [5.498, 4.261, 12.154], [6.66, 10.376, 8.653], [6.28, 5.552, 6.489], [3.852, 8.416, 7.457], [5.303, 1.534, 5.401], [3.381, 3.003, 6.249], [5.571, 2.79, 7.827], [1.128, 8.597, 5.589], [0.757, 2.145, 12.57], [5.718, 0.02, 5.848], [2.946, 6.941, 5.498], [1.81, 1.937, 18.438], [8.042, 9.068, 19.183], [6.192, 8.993, 22.684], [0.908, 5.039, 20.878], [1.976, 3.105, 15.357], [6.19, 3.746, 22.685], [2.976, 0.826, 15.868], [7.942, 3.42, 24.496], [7.942, 8.671, 24.497], [4.44, 4.86, 22.979], [9.578, 9.183, 15.481], [0.862, -0.203, 20.751], [9.755, 1.067, 20.406], [9.691, 8.994, 22.68], [0.948, 0.978, 24.444], [7.94, 10.109, 22.97], [7.954, 4.084, 18.853], [2.63, 1.061, 20.356], [6.252, 9.138, 16.416], [9.694, 1.019, 22.489], [4.442, 0.978, 24.443], [2.688, 3.747, 22.686], [5.24, 9.964, 18.03], [6.437, 2.882, 19.028], [4.442, 10.108, 22.971], [1.973, 7.628, 17.756], [0.939, 3.418, 24.504], [7.898, 4.812, 17.005], [4.785, 7.704, 16.361], [6.191, 6.27, 22.494], [2.69, 7.524, 24.075], [7.84, 5.104, 20.66], [2.69, 2.271, 24.071], [2.843, 7.411, 16.06], [9.691, 2.273, 24.072], [5.255, 5.215, 15.447], [0.994, 8.986, 18.886], [0.936, 8.671, 24.498], [0.941, 4.858, 22.978], [9.784, 6.538, 20.364], [2.507, 4.714, 18.991], [2.693, 1.024, 22.483], [6.972, 7.77, 17.947], [2.677, 6.222, 20.368], [4.437, 3.418, 24.499], [6.193, 6.668, 20.384], [6.542, 6.143, 16.721], [9.694, 3.743, 22.685], [7.934, 0.981, 24.441], [4.518, 5.19, 20.804], [0.947, 6.23, 24.447], [0.94, 10.11, 22.97], [3.631, 0.358, 13.191], [2.696, 6.274, 22.491], [2.689, 8.998, 22.689], [9.69, 6.27, 22.494], [7.943, 6.23, 24.449], [8.056, 7.554, 20.634], [4.712, 3.779, 19.136], [6.189, 1.02, 22.485], [4.442, 8.667, 24.497], [6.192, 7.522, 24.076], [5.587, -0.128, 15.031], [5.967, 5.503, 18.673], [9.691, 7.526, 24.073], [4.119, 3.428, 17.209], [6.116, 8.737, 20.087], [6.189, 2.272, 24.069], [7.943, 4.86, 22.976], [4.441, 6.227, 24.453], [4.602, 2.58, 14.459], [3.881, 2.497, 20.275], [10.059, 3.89, 14.804], [-0.076, 6.249, 15.836], [10.027, 1.403, 16.035], [2.18, 8.744, 14.828], [1.144, 7.554, 20.4], [9.926, 5.126, 18.943], [8.271, 4.003, 12.18], [0.651, 4.519, 15.72], [0.968, 2.424, 20.68], [4.57, 9.329, 19.471], [0.51, 3.598, 17.242], [4.356, -0.115, 20.844], [9.342, 7.26, 14.704], [2.499, 5.492, 15.478], [9.633, -0.14, 16.678], [4.087, 7.565, 19.805], [8.174, -0.112, 20.766], [7.892, 10.147, 17.219], [2.812, 9.918, 19.056], [9.699, 7.92, 18.817], [3.884, 3.979, 15.493], [0.802, 3.75, 19.272], [4.22, 0.847, 14.564], [8.808, 6.104, 13.366], [1.438, 1.637, 16.612], [9.399, 2.692, 19.269], [9.772, -0.107, 18.698], [0.94, 10.205, 17.043]]}, "run_times": ["melt and quench of 2 cells with the learned potential PET-MAD, 64 runs (172 atoms): 1,992 to 7,139 s each on 4 vCPUs (AMD EPYC, Intel Xeon).", "r²SCAN relaxation, 128 runs (172 atoms): 123 to 1,000 s each on 16 vCPUs (AMD EPYC, Intel Xeon).", "HSE06 single point, 4 runs (172 atoms): 624 to 1,039 s each on 16 vCPUs (AMD EPYC, Intel Xeon)."]}